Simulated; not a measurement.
{"formula": "LaAgCdAs2", "space_group": "P3m1", "property": "relaxed structure and formation energy", "method": {"name": "r²SCAN", "program": "dft", "known_error": "On compounds other than oxides and halides in our tests, it missed measured formation enthalpies by 0.06 eV per atom and volumes by 1.6% on average. Its competing phases and elements may have used any of our builds. Put on one zero, their energies agreed within 0.13 meV per atom in nine of ten, but about one magnetic run in fifty ended in another state."}, "notes": ["A learned potential took the relaxation's first steps, and DFT finished it. No distortion of lower symmetry was looked for, except any that an order of spins or orbitals brings, so the crystal may be unstable against one.", "The hull is built from a list of measured and predicted phases of these elements, in the same method. Most of those were relaxed by a learned potential and then loosely by DFT, which in a few left the potential's cell as it was.", "In our tests the cohesive energies of 22 transition metals missed by 0.4 eV per atom on average, and a compound carries its elements' errors in proportion.", "A label such as As1 counts that element's sites, in the structure's order.", "Our list of phases has no other structure of this formula, so none was compared."], "values": {"formation_energy_eV_per_atom": -0.837, "energy_above_hull_meV_per_atom": 0, "cohesive_energy_eV_per_atom": 3.56, "band_gap_eV": 0.86, "gap_is_direct": true, "least_direct_gap_eV": 0.86, "density_g_per_cm3": 6.95, "volume_Å3_per_atom": 24.32, "magnetic_order": "none", "dimensions_of_bonding": 3, "is_polar": true, "nearest_neighbours_Å": {"Ag–As": 2.7, "Cd–As": 2.72, "La–As": 3.02}, "neighbours": {"La": "6 As (3 at 3.02 and 3 at 3.13 Å) and 3 Ag at 3.56 Å [LaAs₆ octahedron, angles 88 to 94°]", "Ag": "4 As (3 at 2.70 and 1 at 2.87 Å), 3 Cd at 3.16 Å and 3 La at 3.56 Å [AgAs₄ tetrahedron]", "Cd": "4 As (1 at 2.72 and 3 at 2.75 Å) and 3 Ag at 3.16 Å [CdAs₄ tetrahedron]", "As1": "3 Cd at 2.75 Å, 1 Ag at 2.87 Å and 3 La at 3.13 Å", "As2": "3 Ag at 2.70 Å, 1 Cd at 2.72 Å and 3 La at 3.02 Å"}, "shortest_distances_of_other_pairs_Å": {"La–Cd": 3.81}, "lowest_mixture_of_other_formulas": [{"formula": "La2Cd3As4", "space_group": "P3m1", "share_of_atoms": 0.6, "formation_energy_eV_per_atom": -0.943, "structure_is_from": "our own calculations"}, {"formula": "LaAgAs2", "space_group": "Pbcm", "share_of_atoms": 0.267, "formation_energy_eV_per_atom": -0.96, "structure_is_from": "the Materials Project"}, {"formula": "Ag", "share_of_atoms": 0.133}], "energy_above_that_mixture_meV_per_atom": -16}, "structure": {"cell": {"a": 4.429, "c": 7.159}, "sites": [["La", "1a", 0, 0, 0], ["Ag", "1b", "1/3", "2/3", 0.3455], ["Cd", "1c", "2/3", "1/3", 0.6052], ["As", "1b", "1/3", "2/3", 0.7471], ["As", "1c", "2/3", "1/3", 0.2253]], "relaxed_in": "r²SCAN", "before_relaxation": {"source": "a calculated one, made by putting other elements into a structure from the Materials Project or the Crystallography Open Database and relaxing it with the learned potential PET-OMat", "space_group": "P3m1", "cell": {"a": 4.461, "c": 7.168}, "sites": [["La", "1a", 0, 0, 0], ["Ag", "1b", "1/3", "2/3", 0.342], ["Cd", "1c", "2/3", "1/3", 0.6068], ["As", "1b", "1/3", "2/3", 0.7493], ["As", "1c", "2/3", "1/3", 0.2233]]}}, "notes_on_the_results": {"notes": ["Through its 6 As, La shares edges with 6 La, 3 Ag and 3 Cd, and corners with 6 Ag and 6 Cd. Through its 4 As, Ag shares edges with 3 La and 3 Cd, and corners with 6 La and 6 Ag (Ag–As–Ag 110°). Through its 4 As, Cd shares edges with 3 La and 3 Ag, and corners with 6 La and 6 Cd (Cd–As–Cd 107°).", "The formation energy is relative to double hcp La, fcc Ag, hcp Cd and black As (not its usual form).", "The relaxed crystal is itself among the listed phases, one from our own calculations.", "No moments survive from a start with parallel spins.", "The band gap is direct, at Γ.", "At its size, the gap in r²SCAN is typically 20 to 40% too narrow, by our tests, and can be under half the real one."]}, "run_times": {"relaxation_and_ground_state": ["r²SCAN single point, 3 runs (5 atoms): from 8 s (100 k-points, spin-polarised) to 12 s (576 k-points) on 4 vCPUs (AMD EPYC), summing to 30 s.", "r²SCAN relaxation (5 atoms, 196 k-points, 5 steps): 11 s on 4 vCPUs (AMD EPYC).", "r²SCAN single point with band energies, 2 runs (5 atoms, 240 k-points): 7 s (bands at 3 k-points) and 15 s (bands at 139 k-points) on 4 vCPUs (AMD EPYC).", "Together these used 4.2 vCPU-minutes."]}}